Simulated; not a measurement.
{"formula": "MgAs2", "space_group": "I4_122", "property": "point defect", "of": {"defect": "Ge on As's site"}, "method": {"name": "DD-RSH-CAM supercell at one k-point, with the atoms held where r²SCAN left them after a search in PBEsol, and corrected for its size", "program": "VASP 6.6.1, with our DFT code for the band gap and the permittivities, and pydefect 0.10.1 for the correction", "known_error": "Four deep acceptors' levels were 0.4 to 1.2 eV deeper than measured."}, "notes": ["Charges from +3 to −1 were calculated, in a supercell of 48 atoms whose images lie 11.2 Å apart. There, at one mean-value k-point, away from Γ, VASP relaxed 16 defect structures with PBEsol, and then, with r²SCAN, the best at each charge that the defect held. A relaxation stops, often at its first step in the second functional, once it is predicted to gain under 4 meV more in the first or 8 meV in the second, and that gain is counted. One that runs out of steps may have up to 50 meV left. The size correction (after Kumagai and Oba) uses a static permittivity of 12.4 to 14.0 by axis.", "Only the nearest neighbours are listed, so longer bonds may be left out.", "The remaining notes are on the crystal's structure and ground state.", "The gap in r²SCAN is typically 20 to 30% too narrow, by our tests."], "caution": "Some of these results are doubtful; see the notes after them.", "values": {"host_band_gap_eV": 1.59, "stable_charges": [1, 0, -1], "transition_levels": [{"charges": "+1/0", "above_valence_band_eV": 0.58, "below_conduction_band_eV": 1.01}, {"charges": "0/-1", "above_valence_band_eV": 0.68, "below_conduction_band_eV": 0.9}]}, "structure": {"cell": {"a": 7.945, "c": 4.602}, "sites": [["Mg", "4a", 0, 0, 0], ["As", "8f", 0.4432, 0.25, 0.125]], "relaxed_in": "r²SCAN", "starting_structure": "a calculated one from the Alexandria database"}, "ground_state": {"method": "r²SCAN", "program": "our DFT code", "energy_above_hull_meV_per_atom": 46, "magnetic_order": "none"}, "notes_on_the_results": {"notes": ["VASP then ran DD-RSH-CAM on five of the defect's structures and on the perfect cell, with the atoms held. Those are the states that were stable in r²SCAN or might become so, and the hybrid hasn't tested any other charge. The valence-band top is the perfect cell's highest level, moved by r²SCAN's step from its k-point to the true top, and the gap of 1.6 eV is DD-RSH-CAM's by our DFT code. DD-RSH-CAM's share of exact exchange falls from 100% at short range to 11% at long range, which is the inverse of the crystal's electronic permittivity, and is half way between at 0.4 Å.", "As the Fermi level rises through the gap, the defect's charge goes from +1 to 0, then −1. (+1/0) lies 0.58 eV above the valence-band top and 1.01 eV below the conduction-band bottom. (0/−1) lies 0.68 eV above the valence-band top and 0.90 eV below the conduction-band bottom.", "Counting from the valence-band top, the study from r²SCAN's energies, in HSE06's gap of 1.5 eV, has (+1/0) at 0.40 eV; (0/−1) at 0.62 eV. That puts (+1/0) 1.09 eV and (0/−1) 0.86 eV below HSE06's conduction-band bottom.", "At a charge of −1, it has 2 As at 2.51 Å and 2 Mg at 2.63 Å, where As had 2 As at 2.46 Å and 2 Mg at 2.67 Å. At a charge of 0, with one unpaired electron and 52% of the atoms' spin on one Ge, it has 2 As at 2.48 Å and 2 Mg at 2.69 to 2.85 Å, where As had 2 As at 2.46 Å and 2 Mg at 2.67 Å. At a charge of +1, it has 2 As at 2.42 Å and 1 Mg at 2.65 Å, where As had 2 As at 2.46 Å and 2 Mg at 2.67 Å (of which 1 Mg is now 3.75 Å away), and lies 0.8 Å off the site.", "The charge 0 is stable by only 0.05 eV, which is within this method's error, so it may not be stable at all.", "The remaining notes are on the crystal's structure and ground state.", "Only estimates put some other structures of this formula higher, so one may still be lower. They rest on stored DFT results in our DFT code's r²SCAN+rVV10, shifted by a fit to the scale of our DFT code's r²SCAN. Only the shift depends on structures that a learned potential relaxed."]}, "run_times": {"this_property": ["Our DFT code, r²SCAN DFPT permittivity and Born charges with their ground state (6 atoms, 160 k-points, 640-point k-mesh for the density and further k-points of its own for the field's response): 70 s on 4 vCPUs (AMD EPYC).", "Our DFT code, RPA@r²SCAN dielectric matrix at one q-point with its ground state (6 atoms, 3 k-points, 1,304 empty bands, 150 eV screening cutoff): 15 s on 16 vCPUs (Intel Xeon).", "Our DFT code, DD-RSH-CAM single point (6 atoms, 6×6×6 k-mesh): 38 s on 16 vCPUs (Intel Xeon).", "Our DFT code, DD-RSH-CAM's screened stand-in single point with band energies (6 atoms, 6×6×6 k-mesh, bands at 2 k-points): 93 s on 16 vCPUs (Intel Xeon).", "Our DFT code, r²SCAN single point (6 atoms, 81 k-points): 4 s on 4 vCPUs (AMD EPYC 9R45).", "Our DFT code, HSE06 single point with band energies (6 atoms, 6×6×6 k-mesh, bands at 2 k-points): 69 s on 16 vCPUs (Intel Xeon).", "Our DFT code, r²SCAN single point with band energies (6 atoms, 192 k-points, bands at 4 k-points): 9 s on 4 vCPUs (Intel Xeon 6975P-C).", "Our DFT code, r²SCAN DFPT Γ-point phonons, permittivity and Born charges with their ground state (6 atoms, 160 k-points, 640-point k-mesh for the density and further k-points of its own for the field's response): 35 s on 16 vCPUs (AMD EPYC).", "pydefect, finite-size charge corrections, 21 runs: 2 to 3 s each on 4 vCPUs (AMD EPYC), summing to 47 s.", "Its runs, timed or not, include those on the perfect crystal, and the semilocal search for the defect's structures."]}}